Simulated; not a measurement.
{"formula": "MnSbS2Cl", "space_group": "Pnma", "property": "Mössbauer parameters", "of": {"nucleus": "121Sb"}, "method": {"name": "r²SCAN+rVV10", "program": "dft", "known_error": "In our tests its isomer shifts missed 16 measured ones by 0.5 mm/s on average, and its quadrupole couplings missed 83 measured ones of various elements, three of them Sb's, by 10% in the median."}, "notes": ["The parameters are for atoms at rest. Velocities are for the γ ray of 37.13 keV. The coupling is eQVzz, for the ground level's tabulated quadrupole moment Q of −543 mb (Stone, IAEA, INDC(NDS)-0833, 2021).", "The hyperfine field rests on the calculated magnetic order, leaves out its orbital and dipolar parts, and isn't given as a value. At Sb in Pd₂MnSb it was 15% too large (Phys. Rev. C 13, OSTI 7362589).", "The isomer shift is against InSb, from the density at the nucleus by a straight line that is fitted to the measured shifts of 16 sites. In our tests that line put InSb itself at +0.47 mm/s, and not at zero. How well it ranks similar crystals hasn't been tested.", "Spin–orbit coupling is left out, which can move the gradients at and beside Sb. In our tests it moved some heavy elements' by next to nothing, and Bi's in Bi₂Se₃ by over half.", "The gradients are those of the magnetic state, whose order, uneven filling of the orbitals or slight distortion can give a site a gradient or an asymmetry that the structure's symmetry forbids.", "The remaining notes are on the crystal's structure and ground state.", "Without a U, the gap in r²SCAN+rVV10 of a compound with moments on an open d shell can be several times too narrow.", "r²SCAN+rVV10 can choose the wrong magnetic order, or give one to a crystal that really has none."], "structure": {"cell": {"a": 9.403, "b": 3.805, "c": 12.167}, "sites": [["Mn", "4c", 0.0004, 0.25, 0.2352], ["Sb", "4c", 0.3089, 0.25, 0.9638], ["S", "4c", 0.0522, 0.25, 0.6152], ["S", "4c", 0.2442, 0.25, 0.3227], ["Cl", "4c", 0.439, 0.25, 0.6124]], "relaxed_in": "r²SCAN+rVV10", "starting_structure": "a calculated one from the Materials Project"}, "values": {"sites": {"Sb": {"isomer_shift_mm_per_s": -6.46, "quadrupole_coupling_mm_per_s": 9.1, "Vzz_1e21_V_per_m2": -20.8, "asymmetry": 0.09, "Vzz_axis": "at 23° to its shortest bond (to S)", "contact_hyperfine_field_T": null}}}, "ground_state": {"method": "r²SCAN+rVV10", "program": "dft", "energy_above_hull_meV_per_atom": 0, "magnetic_order": "antiferromagnetic"}, "notes_on_the_results": {"notes": ["At Sb the calculation gives a contact hyperfine field of size 1.8 T.", "By Löwdin's projections, Sb's valence shell holds 1.88 s and 2.32 p electrons, of which the p orbital along the axis of Vzz holds 0.87 electrons, and the two across it 0.73 each on average. These counts move charge from anions to cations, so they compare only between sites with like neighbours, and to about 0.03 electron. In our tests an imbalance of under 0.2 electron followed the gradient poorly. In a few test crystals an s electron was worth about −19 mm/s of shift, and a p electron +1."]}, "run_times": {"this_property": ["r²SCAN+rVV10 single point with electric field gradients (40 atoms, 54 k-points, spin-polarised): 60 s on 16 vCPUs (AMD EPYC).", "r²SCAN+rVV10 single point (40 atoms, 54 k-points, spin-polarised): 85 s on 16 vCPUs (AMD EPYC).", "Together these used 39 vCPU-minutes."]}}